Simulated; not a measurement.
{"formula": "C18H15N3O", "space_group": "P2_1", "property": "relaxed structure and formation energy", "method": {"name": "r²SCAN+rVV10", "program": "dft", "known_error": "On molecular and organic crystals with hydrogen in our tests, none with a Hubbard U, it put 14 formation energies 0.1 eV per atom below their measured enthalpies, and made volumes 5% too small, on average. Its competing phases and elements may have used any of our builds. Put on one zero, their energies agreed within 0.13 meV per atom in nine of ten, but about one magnetic run in fifty ended in another state."}, "notes": ["The hull is built from a list of measured and predicted phases of these elements, in the same method. Most of those were relaxed by a learned potential and then loosely by DFT, which in a few left the potential's cell as it was.", "The formation energy leaves out zero-point energy, which matters with so much hydrogen.", "The cohesive energy is relative to free atoms, and not to free molecules.", "An organic compound can lie far above the hull and still keep, since its bonds change only over high barriers.", "The groups are judged by their atoms' distances, and leave out bonds to metals.", "A label such as C1 counts that element's sites, in the structure's order.", "The formation energy is relative to graphite, H₂ molecules, O₂ molecules and N₂ molecules.", "Our list of phases has no other structure of this formula, so none was compared.", "In a crystal of molecules, the gap in r²SCAN+rVV10 was typically 35 to 45% narrower than by G₀W₀ in our tests."], "structure": {"cell": {"a": 9.164, "b": 5.56, "c": 14.129, "beta": 104.61}, "sites": [["C", "2a", 0.018, 0, 0.4211], ["C", "2a", 0.0424, 0.0724, 0.1666], ["C", "2a", 0.0674, 0.6179, 0.3554], ["C", "2a", 0.0862, 0.0846, 0.6839], ["C", "2a", 0.1205, 0.825, 0.4083], ["C", "2a", 0.1357, 0.4675, 0.619], ["C", "2a", 0.1788, 0.028, 0.0107], ["C", "2a", 0.1882, 0.2596, 0.6714], ["C", "2a", 0.1911, 0.8501, 0.0823], ["C", "2a", 0.2473, 0.9948, 0.9346], ["C", "2a", 0.2743, 0.6415, 0.0772], ["C", "2a", 0.2868, 0.8566, 0.4538], ["C", "2a", 0.3277, 0.7838, 0.9274], ["C", "2a", 0.3405, 0.6082, 1.0009], ["C", "2a", 0.3971, 0.7447, 0.85], ["C", "2a", 0.4204, 0.9454, 0.3215], ["C", "2a", 0.4607, 0.7038, 0.7861], ["C", "2a", 0.4672, 0.1606, 0.289], ["H", "2a", -0.0067, 0.0398, 0.2279], ["H", "2a", 0.0469, 0.602, 0.8999], ["H", "2a", 0.0585, 0.161, 0.4628], ["H", "2a", 0.1269, 0.9212, 0.7237], ["H", "2a", 0.1158, 0.2308, 0.1813], ["H", "2a", 0.1168, 0.1921, 0.0138], ["H", "2a", 0.1469, 0.4809, 0.3465], ["H", "2a", 0.2148, 0.6043, 0.6092], ["H", "2a", 0.2376, 0.1338, 0.8796], ["H", "2a", 0.308, 0.2332, 0.7023], ["H", "2a", 0.2856, 0.507, 0.1342], ["H", "2a", 0.3068, 0.944, 0.525], ["H", "2a", 0.3445, 0.6835, 0.4621], ["H", "2a", 0.4032, 0.4454, 0.9969], ["H", "2a", 0.4252, 0.7598, 0.3002], ["O", "2a", 0.1268, 0.8616, 0.1582], ["N", "2a", 0.3607, 0.0095, 0.3954], ["N", "2a", 0.368, 0.2484, 0.4095], ["N", "2a", 0.432, 0.3418, 0.3455]], "relaxed_in": "r²SCAN+rVV10", "before_relaxation": {"source": "a measured one from the Crystallography Open Database", "space_group": "P2_1", "cell": {"a": 9.194, "b": 5.62, "c": 14.711, "beta": 102.67}, "sites": [["C", "2a", 0.0199, 0, 0.4202], ["C", "2a", 0.0517, 0.067, 0.1645], ["C", "2a", 0.074, 0.6273, 0.3558], ["C", "2a", 0.0767, 0.0938, 0.6815], ["C", "2a", 0.1234, 0.8294, 0.4072], ["C", "2a", 0.1304, 0.4658, 0.6179], ["C", "2a", 0.1779, 0.0212, 0.007], ["C", "2a", 0.1788, 0.2627, 0.6685], ["C", "2a", 0.1957, 0.8509, 0.0767], ["C", "2a", 0.2435, 0.9878, 0.9313], ["C", "2a", 0.2795, 0.6465, 0.0702], ["C", "2a", 0.2874, 0.8629, 0.4504], ["C", "2a", 0.3261, 0.7842, 0.924], ["C", "2a", 0.3435, 0.6147, 0.995], ["C", "2a", 0.3949, 0.7466, 0.8462], ["C", "2a", 0.4215, 0.9541, 0.321], ["C", "2a", 0.4563, 0.7076, 0.7838], ["C", "2a", 0.4715, 0.1638, 0.2912], ["H", "2a", 0.0143, 0.0523, 0.2217], ["H", "2a", 0.0326, 0.5828, 0.889], ["H", "2a", 0.0524, 0.1398, 0.455], ["H", "2a", 0.1097, 0.9539, 0.7162], ["H", "2a", 0.1155, 0.208, 0.1686], ["H", "2a", 0.121, 0.1604, 0.0109], ["H", "2a", 0.1438, 0.5108, 0.346], ["H", "2a", 0.2006, 0.5827, 0.6091], ["H", "2a", 0.2317, 0.1056, 0.8839], ["H", "2a", 0.282, 0.2396, 0.6942], ["H", "2a", 0.2922, 0.5294, 0.1179], ["H", "2a", 0.2979, 0.9355, 0.5128], ["H", "2a", 0.3366, 0.7053, 0.4587], ["H", "2a", 0.4005, 0.4755, 0.9912], ["H", "2a", 0.4271, 0.7997, 0.2957], ["O", "2a", 0.1353, 0.8615, 0.1532], ["N", "2a", 0.3631, 0.0143, 0.3936], ["N", "2a", 0.3745, 0.2501, 0.4093], ["N", "2a", 0.4404, 0.3415, 0.3468]]}}, "values": {"formation_energy_eV_per_atom": 0.038, "energy_above_hull_meV_per_atom": 279, "cohesive_energy_eV_per_atom": 5.13, "band_gap_eV": 3.11, "gap_is_direct": false, "least_direct_gap_eV": 3.13, "density_g_per_cm3": 1.38, "volume_Å3_per_atom": 9.41, "magnetic_order": "none", "covalent_groups_of_non_metals_per_formula_unit": {"C18H15N3O": 1}, "dimensions_of_bonding": 0, "is_polar": true, "nearest_neighbours_Å": {"C–H": 1.08, "C–C": 1.21, "N–N": 1.3, "C–N": 1.34, "C–O": 1.35}, "neighbours": {"C1, C3, C4, C6, C7, C8, C10, C11 and C14": "1 H at 1.08 Å and 2 C at 1.38 to 1.41 Å (C–C–C 120 to 121°)", "C2": "3 H (2 at 1.09 and 1 at 1.10 Å) and 1 O at 1.43 Å", "C5 and C13": "3 C at 1.39 to 1.51 Å", "C9": "1 O at 1.35 Å and 2 C at 1.40 Å", "C12": "2 H at 1.09 Å (109° apart), 1 N at 1.46 Å and 1 C at 1.51 Å (N–C–C 113°)", "C15 and C17": "2 C (1 at 1.21 and 1 at 1.40 to 1.41 Å) (177 to 179° apart)", "C16": "1 H at 1.08 Å, 1 N at 1.34 Å and 1 C at 1.39 Å (N–C–C 104°)", "C18": "1 N at 1.37 Å and 2 C at 1.39 and 1.40 Å", "H1, H2, H3, H4, H5, H6, H7, H8, H9, H10, H11, H12, H13, H14 and H15": "1 C at 1.08 to 1.10 Å", "O": "2 C at 1.35 and 1.43 Å (117° apart)", "N1": "2 C at 1.34 and 1.46 Å and 1 N at 1.34 Å", "N2": "2 N at 1.30 and 1.34 Å (108° apart)", "N3": "1 N at 1.30 Å and 1 C at 1.37 Å (N–N–C 109°)"}, "lowest_mixture_of_other_formulas": [{"formula": "C", "share_of_atoms": 0.46}, {"formula": "NH3", "space_group": "P2_13", "share_of_atoms": 0.216, "formation_energy_eV_per_atom": -0.365, "structure_is_from": "the Materials Project"}, {"formula": "NH3·H2O", "space_group": "Pbca", "share_of_atoms": 0.189, "formation_energy_eV_per_atom": -0.675}, {"formula": "CH4", "space_group": "I-43m", "share_of_atoms": 0.135, "formation_energy_eV_per_atom": -0.258, "structure_is_from": "the Materials Project"}], "energy_above_that_mixture_meV_per_atom": 279}, "measured": ["Measured at 193 K: a = 9.194 Å, b = 5.620 Å, c = 14.711 Å and β = 102.67° (Journal of Organic Chemistry, 2010; COD 4025889). The relaxed volume is 6.1% smaller. In the measured cell, the relaxed fractional coordinates put every atom but H within 0.13 Å of its measured place, and every H within 0.29 Å. A measured place of H is often rough, above all where it was found with X-rays, which hardly see H and put it too near the atom that it is bonded to."], "notes_on_the_results": {"notes": ["DFT reaches this structure both by itself and after a learned potential has taken the relaxation's first steps. No distortion of lower symmetry was looked for, except any that an order of spins or orbitals brings, so the crystal may be unstable against one.", "Its volume ends 6% smaller than in the measured structure from which it began. The calculation leaves out thermal and zero-point expansion.", "The strongest bonds, judged by their lengths, form separate C₁₈H₁₅ON₃ groups, and the shortest contact between those is H–N at 2.38 Å. Between atoms other than H it is C–O at 3.11 Å.", "No moments survive from a start with parallel spins.", "The band gap is indirect, from the zone-boundary point k = (0, 0, 0.5) to the zone-boundary point k = (0.5, 0, 0). The least direct gap lies at the zone-boundary point k = (0.5, 0, 0). Here k is in the reciprocal axes of the conventional cell."]}, "run_times": {"relaxation_and_ground_state": ["The learned potential PET-MAD, first guess at the structure, which DFT may not use (74 atoms): 61 s on 4 vCPUs (AMD EPYC).", "r²SCAN+rVV10 single point, 2 runs (74 atoms, 12 k-points, spin-polarised): 27 to 30 s each on 16 vCPUs.", "r²SCAN+rVV10 relaxation, 4 runs (74 atoms): from 17 s (18 k-points, 2 steps) to 57 s (12 k-points, 14 steps) on 16 vCPUs, summing to 2.4 min.", "r²SCAN+rVV10 single point with band energies, 2 runs (74 atoms, 18 k-points): 32 s (bands at 43 k-points) and 56 s (bands at 29 k-points) on 16 vCPUs (Intel Xeon).", "Together these used 81 vCPU-minutes."]}}